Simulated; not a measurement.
{"formula": "CaNi5Al7", "space_group": "Imm2", "property": "relaxed structure and formation energy", "method": {"name": "r²SCAN", "program": "dft", "known_error": "On alloys and other crystals with few anions or none in our tests, it missed measured formation enthalpies by 0.05 eV per atom and volumes by 1.5% on average. Its competing phases and elements may have used any of our builds. Put on one zero, their energies agreed within 0.13 meV per atom in nine of ten, but about one magnetic run in fifty ended in another state."}, "notes": ["A learned potential took the relaxation's first steps, and DFT finished it. No distortion of lower symmetry was looked for, except any that an order of spins or orbitals brings, so the crystal may be unstable against one.", "The hull is built from a list of measured and predicted phases of these elements, in the same method. Most of those were relaxed by a learned potential and then loosely by DFT, which in a few left the potential's cell as it was.", "In our tests the cohesive energies of 22 transition metals missed by 0.4 eV per atom on average, and a compound carries its elements' errors in proportion.", "The states at the Fermi level are averaged over about 0.1 eV.", "A label such as Ni1 counts that element's sites, in the structure's order.", "The formation energy is relative to fcc Ca, ferromagnetic fcc Ni and fcc Al.", "Our list of phases has no other structure of this formula, so none was compared."], "values": {"formation_energy_eV_per_atom": -0.529, "energy_above_hull_meV_per_atom": 81, "cohesive_energy_eV_per_atom": 4.41, "band_gap_eV": 0.0, "states_at_fermi_level_per_eV_per_atom": 0.49, "unenhanced_sommerfeld_coefficient_mJ_per_K2_per_mol_of_atoms": 1.14, "density_g_per_cm3": 4.82, "volume_Å3_per_atom": 13.83, "magnetic_order": "none", "dimensions_of_bonding": 3, "is_polar": true, "nearest_neighbours_Å": {"Ni–Al": 2.42, "Ca–Al": 2.83}, "neighbours": {"Ca": "10 Al at 2.83 to 3.16 Å and 10 Ni (2 at 3.13, 4 at 3.23 and 4 at 3.28 Å)", "Ni1": "6 Al (2 at 2.51, 2 at 2.58 and 2 at 2.64 Å), 4 Ni at 2.56 Å and 2 Ca at 3.13 Å [distorted icosahedron]", "Ni2": "7 Al at 2.42 to 2.67 Å, 3 Ni (1 at 2.45, 1 at 2.51 and 1 at 2.56 Å) and 2 Ca at 3.23 and 3.28 Å [icosahedron]", "Al1": "4 Ni at 2.56 Å, 9 Al (5 at 2.66 to 2.78 and 4 at 3.16 Å) and 1 Ca at 2.95 Å", "Al2": "6 Ni at 2.64 Å, 7 Al (1 at 2.66, 2 at 2.89 and 4 at 3.07 Å) and 1 Ca at 2.83 Å", "Al3": "4 Ni at 2.42 Å, 6 Al (2 at 2.67, 2 at 2.70 and 2 at 2.77 Å) and 2 Ca at 3.16 Å [distorted icosahedron]", "Al4": "5 Ni (2 at 2.42, 2 at 2.53 and 1 at 2.58 Å), 5 Al at 2.70 to 2.89 Å and 2 Ca at 3.06 Å [distorted icosahedron]", "Al5": "5 Ni (2 at 2.49, 1 at 2.51 and 2 at 2.67 Å), 8 Al at 2.66 to 3.16 Å and 1 Ca at 2.97 Å"}, "lowest_mixture_of_other_formulas": [{"formula": "Ni3Al4", "space_group": "Ia-3d", "share_of_atoms": 0.538, "formation_energy_eV_per_atom": -0.654, "structure_is_from": "the Materials Project"}, {"formula": "CaNiAl2", "space_group": "Cmcm", "share_of_atoms": 0.308, "formation_energy_eV_per_atom": -0.5, "structure_is_by_analogy": true}, {"formula": "NiAl", "space_group": "Pm-3m", "share_of_atoms": 0.154, "formation_energy_eV_per_atom": -0.676, "structure_is_from": "the Materials Project"}], "energy_above_that_mixture_meV_per_atom": 81}, "structure": {"cell": {"a": 4.963, "b": 8.595, "c": 8.432}, "sites": [["Ca", "2a", 0, 0, 0], ["Ni", "2b", 0, 0.5, 0.273], ["Ni", "8e", 0.2473, 0.2585, 0.7529], ["Al", "2a", 0, 0, 0.3495], ["Al", "2a", 0, 0, 0.6649], ["Al", "2b", 0, 0.5, 0.7319], ["Al", "4d", 0, 0.2911, 0.493], ["Al", "4d", 0, 0.3452, 0.0203]], "relaxed_in": "r²SCAN", "before_relaxation": {"source": "a calculated one from the Alexandria database", "space_group": "Imm2", "cell": {"a": 5.023, "b": 8.667, "c": 8.485}, "sites": [["Ca", "2a", 0, 0, 0], ["Ni", "2b", 0, 0.5, 0.2707], ["Ni", "8e", 0.2472, 0.2592, 0.7522], ["Al", "2a", 0, 0, 0.3496], ["Al", "2a", 0, 0, 0.6642], ["Al", "2b", 0, 0.5, 0.7317], ["Al", "4d", 0, 0.2922, 0.4921], ["Al", "4d", 0, 0.3447, 0.019]]}}, "notes_on_the_results": {"notes": ["No lower state came from starting with parallel or opposed spins."]}, "run_times": {"relaxation_and_ground_state": ["The learned potential PET-OMat, first guess at the structure, which DFT may not use (13 atoms): 9 s on 4 vCPUs (AMD EPYC).", "r²SCAN single point, 6 runs (13 atoms): from 21 s (180 k-points, light settings) to 49 s (180 k-points, spin-polarised, light settings) on 4 vCPUs (Intel Xeon), summing to 3.5 min.", "r²SCAN single point, 5 runs: from 8 s (13 atoms, 500 k-points) to 11 s (26 atoms, 90 k-points, spin-polarised, light settings) on 16 vCPUs (AMD EPYC), summing to 43 s.", "r²SCAN relaxation, 2 runs (13 atoms): 11 s (256 k-points, 5 steps) and 13 s (500 k-points, 3 steps) on 16 vCPUs (AMD EPYC).", "r²SCAN single point with band energies (13 atoms, 256 k-points, bands at 228 k-points): 16 s on 16 vCPUs (AMD EPYC).", "Together these used 37 vCPU-minutes."]}}